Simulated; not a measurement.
{"formula": "Ti5O2", "space_group": "C2/c", "property": "plasma frequency and Fermi velocity", "method": {"name": "r²SCAN", "program": "The DFT code and BoltzTraP2 26.3.1", "known_error": "In our tests on 28 metals, its plasma frequencies missed the measured ones by 13% in the median and were mostly too high, most of all in the magnets Fe and FeSn, at 1.7 and 2.6 times the measured."}, "notes": ["BoltzTraP2 interpolated the bands from 2563 irreducible k-points. The sums over the Fermi surface are at 300 K, without spin–orbit coupling. The plasma frequency is Drude's, unscreened. All electrons are taken to have one mean free path λ, which isn't calculated. Correlations that make electrons heavier are left out."], "structure": {"cell": {"a": 12.993, "b": 5.17, "c": 5.594, "beta": 105.4}, "sites": [["Ti", "4e", 0, 0.0964, 0.25], ["Ti", "8f", 0.1028, 0.4192, 0.9524], ["Ti", "8f", 0.1991, 0.0828, 0.6528], ["O", "8f", 0.151, 0.2477, 0.3003]], "relaxed_in": "r²SCAN", "starting_structure": "a calculated one from the Open Quantum Materials Database"}, "values": {"plasma_frequency_eV": 1.83, "rms_fermi_velocity_1e5_m_per_s": 2.11, "resistivity_times_mean_free_path_1e-16_ohm_m2": 32.9, "lowest_plasma_frequency_eV": 1.61, "highest_plasma_frequency_eV": 2.15, "resistivity_times_mean_free_path_along_best_axis_1e-16_ohm_m2": 24.5, "resistivity_times_mean_free_path_along_worst_axis_1e-16_ohm_m2": 40.3}, "ground_state": {"method": "r²SCAN", "program": "dft", "energy_above_hull_meV_per_atom": 12, "magnetic_order": "none"}, "notes_on_the_results": {"notes": ["The plasma frequency is 2.15 eV at 30° from a, 1.68 along b and 1.61 at 30° from the normal to the ab plane, with a root mean square of 1.83.", "The resistivity times λ is 24.5 × 10⁻¹⁶ Ω m² at 28° from a, 38.8 along b and 40.3 at 28° from the normal to the ab plane, with a harmonic mean of 32.9."]}, "run_times": {"this_property": ["r²SCAN single point with band energies, 8 runs (14 atoms, 240 k-points): from 12 s (bands at 119 k-points) to 38 s (bands at 1,282 k-points) on 16 vCPUs, summing to 3.2 min.", "BoltzTraP2, band interpolation and Boltzmann transport, 4 runs (14 atoms, 9 bands): from 3 s (119 irreducible k-points) to 35 s (2,563 irreducible k-points) on 4 vCPUs (AMD EPYC), summing to 46 s.", "Together these used 55 vCPU-minutes."]}}